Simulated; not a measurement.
{"formula": "Cu3AsS4", "space_group": "I-42m", "property": "point defect", "of": {"defect": "As on S's site"}, "method": {"name": "HSE06 supercell at one k-point, with the atoms held where r²SCAN left them after a search in PBEsol, and corrected for its size", "program": "VASP 6.6.1, with our DFT code for the band gap and the permittivities, and pydefect 0.10.1 for the correction", "known_error": "This sort of defect wasn't checked systematically, but donors' levels deeper than 0.1 eV were 0.3 eV from measured ones on average, and anion vacancies' 0.5 eV; those tests had no host whose gap r²SCAN closes."}, "notes": ["VASP then ran HSE06 on one of the defect's structures and on the perfect cell, with the atoms held. Those are the states that were stable in r²SCAN or might become so, and the hybrid hasn't tested any other charge. The valence-band top is the perfect cell's highest level, moved by r²SCAN's step from its k-point to the true top, and the gap of 0.7 eV is HSE06's by our DFT code.", "The remaining notes are on the crystal's structure and ground state.", "r²SCAN puts Cu's and Ag's filled d levels too high, so such a compound's gap is typically 0.6 to 1.1 eV too narrow, and can close."], "caution": "Some of these results are doubtful; see the notes after them.", "structure": {"cell": {"a": 5.259, "c": 10.481}, "sites": [["Cu", "2a", 0, 0, 0], ["Cu", "4d", 0, 0.5, 0.25], ["As", "2b", 0, 0, 0.5], ["S", "8i", 0.2531, 0.2531, 0.1258]], "relaxed_in": "r²SCAN", "starting_structure": "a calculated one from the Materials Cloud three-dimensional crystals database, as copied in the data set Massive Atomic Diversity"}, "values": {"host_band_gap_eV": 0.73, "stable_charges": [0], "further_charges_may_be_stable": true, "transition_levels": []}, "ground_state": {"method": "r²SCAN", "program": "our DFT code", "energy_above_hull_meV_per_atom": 22, "magnetic_order": "none"}, "notes_on_the_results": {"notes": ["Charges from +1 to −1 were calculated, in a supercell of 48 atoms whose images lie 9.8 Å apart. There, at one mean-value k-point, away from Γ, VASP relaxed six defect structures with PBEsol, and then, with r²SCAN, the best at each charge that the defect held. A relaxation stops, often at its first step in the second functional, once it is predicted to gain under 4 meV more in the first or 8 meV in the second, and that gain is counted. One that runs out of steps may have up to 50 meV left. The size correction (after Kumagai and Oba) uses a static permittivity of 15.9 to 16.4 by axis, from our DFT code's perturbation theory with r²SCAN. That functional gives this crystal next to no gap, so the permittivity is a rough one, from a coarse k-mesh that avoids the points of high symmetry.", "The defect is neutral at every Fermi level, with no level found in the gap. No positive state was found to be stable in the gap. No negative state was found to be stable in the gap.", "Counting from the valence-band top, the study from r²SCAN's energies, in the same gap, has no level in the gap.", "At a charge of 0, with one unpaired electron and 52% of the atoms' spin on one As and two Cu, it has 3 Cu at 2.33 Å and 1 As at 2.39 Å, where S had 1 As at 2.26 Å and 3 Cu at 2.27 to 2.30 Å.", "In our runs such a defect very seldom keeps an odd electron at every Fermi level, so another stable charge and its level may well have been missed. Only the nearest neighbours are listed, so longer bonds may be left out.", "In r²SCAN the crystal's bands meet or nearly do, so its step to the valence-band top is rough."]}, "run_times": {"this_property": ["Our DFT code, r²SCAN single point, 2 runs (8 atoms): 7 s (75 k-points) and 11 s (245 k-points) on 4 vCPUs (AMD EPYC).", "Our DFT code, r²SCAN single point with band energies, 3 runs (8 atoms, 147 k-points): from 12 s (bands at 4 k-points) to 22 s (bands at 90 k-points) on 4 vCPUs (AMD EPYC), summing to 47 s.", "Our DFT code, r²SCAN single point with band energies (8 atoms, 147 k-points, bands at 463 k-points): 17 s on 16 vCPUs (AMD EPYC).", "Our DFT code, HSE06 single point with band energies, 2 runs (8 atoms, 5×5×5 k-mesh): 54 s (bands at 3 k-points) and 58 s (bands at 4 k-points) on 16 vCPUs (AMD EPYC).", "Our DFT code, HSE06 single point (8 atoms, 5×5×5 k-mesh): 28 s on 16 vCPUs (AMD EPYC).", "Our DFT code, r²SCAN DFPT permittivity and Born charges with their ground state (8 atoms, 75 k-points): 3.4 min on 4 vCPUs (AMD EPYC).", "Our DFT code, r²SCAN DFPT Γ-point phonons with their ground state (8 atoms, 75 k-points): 24 min on 4 vCPUs (AMD EPYC).", "pydefect, finite-size charge corrections, 5 runs: 2 to 3 s each on 4 vCPUs, summing to 14 s.", "Its runs, timed or not, include those on the perfect crystal, and the semilocal search for the defect's structures."]}}